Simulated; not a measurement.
{"formula": "La2Si2O7", "space_group": "P2_1/c", "property": "spin–orbit splittings at the band edges", "method": {"name": "r²SCAN with spin–orbit coupling", "program": "dft", "known_error": "In our tests on 11 semiconductors with no atom heavier than tellurium, r²SCAN's split-off energies were typically 5% under the measured ones (in Carrier and Wei, arXiv:cond-mat/0403409), while its gaps are usually too narrow, and its spin splittings have had only one test against measurement (Sakano et al., arXiv:1205.3005)."}, "notes": ["The bands, and so the gap, were made self-consistent with spin–orbit coupling, with no atom moved.", "The crystal has an inversion, which with time reversal keeps every level twofold, so no band's spins are split.", "Coordinates of k are in the reciprocal axes of the conventional cell.", "The remaining notes are on the crystal's structure and ground state.", "A crystal with this formula and space group has been made, but this one began from another, predicted structure, and needn't have the same arrangement of atoms.", "The gap in r²SCAN is typically 20 to 30% too narrow, by our tests."], "caution": "The crystal's structure or ground state is in some doubt; see the notes after the results.", "structure": {"cell": {"a": 4.713, "b": 11.574, "c": 5.885, "beta": 95.57}, "sites": [["La", "4e", 0.3769, 0.1478, 0.5942], ["Si", "4e", 0.1382, 0.6086, 0.3656], ["O", "2a", 0, 0, 0], ["O", "4e", 0.1194, 0.1938, 0.2323], ["O", "4e", 0.2839, 0.5556, 0.1463], ["O", "4e", 0.3681, 0.6773, 0.5384]], "relaxed_in": "r²SCAN", "starting_structure": "a calculated one from the Open Quantum Materials Database"}, "values": {"r²SCAN_gap_without_the_coupling_eV": 5.15, "r²SCAN_gap_with_the_coupling_eV": 5.16, "valence_top_at": "zone-boundary point k = (0.5, 0, 0)", "conduction_bottom_at": "Γ", "valence_spin_splitting_meV": 0, "valence_spin_splitting_coefficient_α_eV_Å": 0, "conduction_spin_splitting_meV": 0, "conduction_spin_splitting_coefficient_α_eV_Å": 0}, "ground_state": {"method": "r²SCAN", "program": "dft", "energy_above_hull_meV_per_atom": 57, "magnetic_order": "none"}, "notes_on_the_results": {"notes": ["Without the coupling, neither edge is a threefold level that lies clear of the other bands, so no split-off energy is given.", "The remaining notes are on the crystal's structure and ground state.", "The crystal lies 57 meV per atom above another structure of this formula, in space group P4_1."]}, "run_times": {"this_property": ["r²SCAN+SOC single point with band energies (22 atoms, 30 k-points, with a search for the band edges over many further k-points): 25 s on 16 vCPUs (AMD EPYC)."]}}